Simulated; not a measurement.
{"series": "H, at the dangling bond that H194 leaves in a stack of amorphous HfO₂ on monolayer MoS₂, and in stacks of the same bonding, by the sheet's metal", "what_changes": "the sheet's metal", "about": "These values are gathered from the members' own records, and the series may have further members that aren't given here. A pair of members is compared in the methods that have both. The methods disagree on it if two put it in opposite orders, each by more than any stated margin, and it's otherwise too close to tell if one is within that margin. Signs are counted likewise. A percentage is null where the mean size is within the margin. Agreement between methods doesn't show that they're right.", "quantities": [{"quantity": "the binding energy against the free atoms or radicals, in eV, with the Fermi level at mid-gap in the material that each member names", "methods_and_checks": [{"for": ["Mo: a dangling bond on O, backed by one Hf, with monolayer MoS₂"], "about": "Plane-wave PAW DFT, with waves that fade out about a cutoff of 510 eV and end at 561, the one k-point (¼, ¼, ¼) and 0.01 eV of Gaussian smearing. The meta-GGA r²SCAN and the screened hybrid HSE06 each relaxed all the atoms, at a fixed lattice. In this stack r²SCAN has rVV10 and HSE06 has D3(BJ), and the others have no dispersion. In the model that corrects for periodic images, the sheet has its bulk crystal's permittivities over one layer's spacing, and a further 0.6 Å of vacuum, with smoothed edges, parts it from the insulator on each side. That width was fitted to the far atoms' potentials in 58 charged states of such stacks with glasses, and in five with h-BN. The learned potential PET-MAD proposed the forms. Each defect is in its lowest held charge, and a group such as OH is whole unless a note says otherwise. A layer's band edges are calculated apart, in the same functional on a k-mesh, and lined up by the potential at its inner atoms. They are the bulk material's, and lack a thin layer's confinement, though a monolayer's are those of the lone sheet. A crystal's have r²SCAN's shift from spin–orbit coupling, which nothing else has, and a glass's lie in the tails of its bands. Against 10 measured activation energies of H₂'s reaction with dangling bonds and of the H's loss, with zero-point terms, HSE06 was 0.35 eV off on average (16% of their size). That missed our marks, but beat predicting no change between like cases. The others' mean misses were: HISS 0.36 eV (17%), r²SCAN 0.39 eV (18%). At the Si and Ge of a channel, its barriers counted from H₂ in the gas were on average 0.33 eV too low (21%), and its energies to free an H atom 0.48 eV too high (18%). Some of the measured barriers count from H₂ dissolved in the oxide, which could move that first error by 0.1 eV (6%) either way. Those are all in Si, SiGe, SiC or SiO₂, and no other material's, passivant's or step's energy was checked. r²SCAN's anharmonic X–H stretches were on average 2.6% from 12 measured ones, some of them on free surfaces. That failed our check, as it did no better between like cases than predicting no change. Against 10 measured levels of dangling bonds at Si and SiC under SiO₂, HSE06 was 0.58 eV off on average (28% of the gap). That failed our check, as it did no better between like cases than predicting no change. On Si its +1/0 levels were on average 0.31 eV too low (28%), and its 0/−1 levels 0.13 eV too high (12%). On SiC those of a C adatom over a second-layer C, which may not be the measured centre, were 2.01 eV too high (62%). Against 46 measured levels of main-group defects in bulk crystals, placed in the middle of such stacks' channels, HSE06 gave a value for 43, and was 0.13 eV off on average (7% of the gap). That missed our marks, but beat predicting no change between like cases. Against 24 measured levels of transition metals placed likewise, HSE06 was 0.18 eV off on average (13% of the gap). That passed our check. Against 9 measured levels in insulators, which are less surely assigned, HSE06 gave a value for 7, and was 0.54 eV off on average (8% of the insulator's calculated gap), mostly too low. That missed our marks, but beat predicting no change between like cases. Against 36 measured valence offsets at insulators, HSE06 was 0.73 eV off on average (36% of their size), mostly too low. That missed our marks, but beat predicting no change between like cases. HSE06's isotropic hyperfine couplings were a median of 22% from 9 measured ones. That missed our marks, but beat predicting no change between like cases."}, {"for": ["W: a dangling bond on O, backed by one Hf, with monolayer WS₂"], "about": "Plane-wave PAW DFT, with waves that fade out about a cutoff of 510 eV and end at 561, the one k-point (¼, ¼, ¼) and 0.01 eV of Gaussian smearing. The meta-GGA r²SCAN and the screened hybrid HSE06 each relaxed all the atoms, at a fixed lattice. In this stack r²SCAN has rVV10 and HSE06 has D3(BJ), and the others have no dispersion. In the model that corrects for periodic images, the sheet has its bulk crystal's permittivities over one layer's spacing, and a further 0.6 Å of vacuum, with smoothed edges, parts it from the insulator on each side. That width was fitted to the far atoms' potentials in 58 charged states of such stacks with glasses, and in five with h-BN. The learned potential PET-MAD proposed the forms. Each defect is in its lowest held charge, and a group such as OH is whole unless a note says otherwise. A layer's band edges are calculated apart, in the same functional on a k-mesh, and lined up by the potential at its inner atoms. They are the bulk material's, and lack a thin layer's confinement, though a monolayer's are those of the lone sheet. A crystal's have r²SCAN's shift from spin–orbit coupling, which nothing else has, and a glass's lie in the tails of its bands. Against 10 measured activation energies of H₂'s reaction with dangling bonds and of the H's loss, with zero-point terms, HSE06 was 0.35 eV off on average (16% of their size). That missed our marks, but beat predicting no change between like cases. The others' mean misses were: HISS 0.36 eV (17%), r²SCAN 0.39 eV (18%). At the Si and Ge of a channel, its barriers counted from H₂ in the gas were on average 0.33 eV too low (21%), and its energies to free an H atom 0.48 eV too high (18%). Some of the measured barriers count from H₂ dissolved in the oxide, which could move that first error by 0.1 eV (6%) either way. Those are all in Si, SiGe, SiC or SiO₂, and no other material's, passivant's or step's energy was checked. r²SCAN's anharmonic X–H stretches were on average 2.6% from 12 measured ones, some of them on free surfaces. That failed our check, as it did no better between like cases than predicting no change. Against 10 measured levels of dangling bonds at Si and SiC under SiO₂, HSE06 was 0.58 eV off on average (28% of the gap). That failed our check, as it did no better between like cases than predicting no change. On Si its +1/0 levels were on average 0.31 eV too low (28%), and its 0/−1 levels 0.13 eV too high (12%). On SiC those of a C adatom over a second-layer C, which may not be the measured centre, were 2.01 eV too high (62%). Against 46 measured levels of main-group defects in bulk crystals, placed in the middle of such stacks' channels, HSE06 gave a value for 43, and was 0.13 eV off on average (7% of the gap). That missed our marks, but beat predicting no change between like cases. Against 24 measured levels of transition metals placed likewise, HSE06 was 0.18 eV off on average (13% of the gap). That passed our check. Against 9 measured levels in insulators, which are less surely assigned, HSE06 gave a value for 7, and was 0.54 eV off on average (8% of the insulator's calculated gap), mostly too low. That missed our marks, but beat predicting no change between like cases. Against 36 measured valence offsets at insulators, HSE06 was 0.73 eV off on average (36% of their size), mostly too low. That missed our marks, but beat predicting no change between like cases. HSE06's isotropic hyperfine couplings were a median of 22% from 9 measured ones. That missed our marks, but beat predicting no change between like cases."}], "members": [{"member": "Mo: a dangling bond on O, backed by one Hf, with monolayer MoS₂", "note": "At mid-gap HSE06 has the charge −1 when bare, and 0 with the passivant.", "HSE06": 5.11, "HISS": 5.26, "r²SCAN": 4.77}, {"member": "W: a dangling bond on O, backed by one Hf, with monolayer WS₂", "note": "At mid-gap HSE06 has the charge −1 when bare, and 0 with the passivant.", "HSE06": 4.69, "HISS": 4.79, "r²SCAN": 4.41}], "agreement": {"margin": 0.05, "all methods": {"on_each_member's_sign": {"agree": 2, "disagree": 0}, "on_each_pair's_order": {"agree": 1, "disagree": 0}}, "HISS against HSE06": {"on_each_member's_sign": {"agree": 2, "disagree": 0}, "on_each_pair's_order": {"agree": 1, "disagree": 0}, "mean_difference": 0.125, "mean_absolute_difference_as_percent_of_the_mean_size": 2.6, "mean_absolute_difference_in_changes_between_members_as_percent_of_their_mean_size": 11.9}, "r²SCAN against HSE06": {"on_each_member's_sign": {"agree": 2, "disagree": 0}, "on_each_pair's_order": {"agree": 1, "disagree": 0}, "mean_difference": -0.31, "mean_absolute_difference_as_percent_of_the_mean_size": 6.3, "mean_absolute_difference_in_changes_between_members_as_percent_of_their_mean_size": 14.3}}}, {"quantity": "the energy that passivation takes up, in eV, with atoms exchanged with their elements and the Fermi level at mid-gap in the material that each member names", "methods_and_checks": [{"for": ["Mo: a dangling bond on O, backed by one Hf, with monolayer MoS₂"], "about": "Plane-wave PAW DFT, with waves that fade out about a cutoff of 510 eV and end at 561, the one k-point (¼, ¼, ¼) and 0.01 eV of Gaussian smearing. The meta-GGA r²SCAN and the screened hybrid HSE06 each relaxed all the atoms, at a fixed lattice. In this stack r²SCAN has rVV10 and HSE06 has D3(BJ), and the others have no dispersion. In the model that corrects for periodic images, the sheet has its bulk crystal's permittivities over one layer's spacing, and a further 0.6 Å of vacuum, with smoothed edges, parts it from the insulator on each side. That width was fitted to the far atoms' potentials in 58 charged states of such stacks with glasses, and in five with h-BN. The learned potential PET-MAD proposed the forms. Each defect is in its lowest held charge, and a group such as OH is whole unless a note says otherwise. A layer's band edges are calculated apart, in the same functional on a k-mesh, and lined up by the potential at its inner atoms. They are the bulk material's, and lack a thin layer's confinement, though a monolayer's are those of the lone sheet. A crystal's have r²SCAN's shift from spin–orbit coupling, which nothing else has, and a glass's lie in the tails of its bands. Against 10 measured activation energies of H₂'s reaction with dangling bonds and of the H's loss, with zero-point terms, HSE06 was 0.35 eV off on average (16% of their size). That missed our marks, but beat predicting no change between like cases. The others' mean misses were: HISS 0.36 eV (17%), r²SCAN 0.39 eV (18%). At the Si and Ge of a channel, its barriers counted from H₂ in the gas were on average 0.33 eV too low (21%), and its energies to free an H atom 0.48 eV too high (18%). Some of the measured barriers count from H₂ dissolved in the oxide, which could move that first error by 0.1 eV (6%) either way. Those are all in Si, SiGe, SiC or SiO₂, and no other material's, passivant's or step's energy was checked. r²SCAN's anharmonic X–H stretches were on average 2.6% from 12 measured ones, some of them on free surfaces. That failed our check, as it did no better between like cases than predicting no change. Against 10 measured levels of dangling bonds at Si and SiC under SiO₂, HSE06 was 0.58 eV off on average (28% of the gap). That failed our check, as it did no better between like cases than predicting no change. On Si its +1/0 levels were on average 0.31 eV too low (28%), and its 0/−1 levels 0.13 eV too high (12%). On SiC those of a C adatom over a second-layer C, which may not be the measured centre, were 2.01 eV too high (62%). Against 46 measured levels of main-group defects in bulk crystals, placed in the middle of such stacks' channels, HSE06 gave a value for 43, and was 0.13 eV off on average (7% of the gap). That missed our marks, but beat predicting no change between like cases. Against 24 measured levels of transition metals placed likewise, HSE06 was 0.18 eV off on average (13% of the gap). That passed our check. Against 9 measured levels in insulators, which are less surely assigned, HSE06 gave a value for 7, and was 0.54 eV off on average (8% of the insulator's calculated gap), mostly too low. That missed our marks, but beat predicting no change between like cases. Against 36 measured valence offsets at insulators, HSE06 was 0.73 eV off on average (36% of their size), mostly too low. That missed our marks, but beat predicting no change between like cases. HSE06's isotropic hyperfine couplings were a median of 22% from 9 measured ones. That missed our marks, but beat predicting no change between like cases."}, {"for": ["W: a dangling bond on O, backed by one Hf, with monolayer WS₂"], "about": "Plane-wave PAW DFT, with waves that fade out about a cutoff of 510 eV and end at 561, the one k-point (¼, ¼, ¼) and 0.01 eV of Gaussian smearing. The meta-GGA r²SCAN and the screened hybrid HSE06 each relaxed all the atoms, at a fixed lattice. In this stack r²SCAN has rVV10 and HSE06 has D3(BJ), and the others have no dispersion. In the model that corrects for periodic images, the sheet has its bulk crystal's permittivities over one layer's spacing, and a further 0.6 Å of vacuum, with smoothed edges, parts it from the insulator on each side. That width was fitted to the far atoms' potentials in 58 charged states of such stacks with glasses, and in five with h-BN. The learned potential PET-MAD proposed the forms. Each defect is in its lowest held charge, and a group such as OH is whole unless a note says otherwise. A layer's band edges are calculated apart, in the same functional on a k-mesh, and lined up by the potential at its inner atoms. They are the bulk material's, and lack a thin layer's confinement, though a monolayer's are those of the lone sheet. A crystal's have r²SCAN's shift from spin–orbit coupling, which nothing else has, and a glass's lie in the tails of its bands. Against 10 measured activation energies of H₂'s reaction with dangling bonds and of the H's loss, with zero-point terms, HSE06 was 0.35 eV off on average (16% of their size). That missed our marks, but beat predicting no change between like cases. The others' mean misses were: HISS 0.36 eV (17%), r²SCAN 0.39 eV (18%). At the Si and Ge of a channel, its barriers counted from H₂ in the gas were on average 0.33 eV too low (21%), and its energies to free an H atom 0.48 eV too high (18%). Some of the measured barriers count from H₂ dissolved in the oxide, which could move that first error by 0.1 eV (6%) either way. Those are all in Si, SiGe, SiC or SiO₂, and no other material's, passivant's or step's energy was checked. r²SCAN's anharmonic X–H stretches were on average 2.6% from 12 measured ones, some of them on free surfaces. That failed our check, as it did no better between like cases than predicting no change. Against 10 measured levels of dangling bonds at Si and SiC under SiO₂, HSE06 was 0.58 eV off on average (28% of the gap). That failed our check, as it did no better between like cases than predicting no change. On Si its +1/0 levels were on average 0.31 eV too low (28%), and its 0/−1 levels 0.13 eV too high (12%). On SiC those of a C adatom over a second-layer C, which may not be the measured centre, were 2.01 eV too high (62%). Against 46 measured levels of main-group defects in bulk crystals, placed in the middle of such stacks' channels, HSE06 gave a value for 43, and was 0.13 eV off on average (7% of the gap). That missed our marks, but beat predicting no change between like cases. Against 24 measured levels of transition metals placed likewise, HSE06 was 0.18 eV off on average (13% of the gap). That passed our check. Against 9 measured levels in insulators, which are less surely assigned, HSE06 gave a value for 7, and was 0.54 eV off on average (8% of the insulator's calculated gap), mostly too low. That missed our marks, but beat predicting no change between like cases. Against 36 measured valence offsets at insulators, HSE06 was 0.73 eV off on average (36% of their size), mostly too low. That missed our marks, but beat predicting no change between like cases. HSE06's isotropic hyperfine couplings were a median of 22% from 9 measured ones. That missed our marks, but beat predicting no change between like cases."}], "members": [{"member": "Mo: a dangling bond on O, backed by one Hf, with monolayer MoS₂", "note": "At mid-gap HSE06 has the charge −1 when bare, and 0 with the passivant.", "HSE06": -2.84, "HISS": -3.0, "r²SCAN": -2.43}, {"member": "W: a dangling bond on O, backed by one Hf, with monolayer WS₂", "note": "At mid-gap HSE06 has the charge −1 when bare, and 0 with the passivant.", "HSE06": -2.43, "HISS": -2.53, "r²SCAN": -2.07}], "agreement": {"margin": 0.05, "all methods": {"on_each_member's_sign": {"agree": 2, "disagree": 0}, "on_each_pair's_order": {"agree": 1, "disagree": 0}}, "HISS against HSE06": {"on_each_member's_sign": {"agree": 2, "disagree": 0}, "on_each_pair's_order": {"agree": 1, "disagree": 0}, "mean_difference": -0.13, "mean_absolute_difference_as_percent_of_the_mean_size": 4.9, "mean_absolute_difference_in_changes_between_members_as_percent_of_their_mean_size": 14.6}, "r²SCAN against HSE06": {"on_each_member's_sign": {"agree": 2, "disagree": 0}, "on_each_pair's_order": {"agree": 1, "disagree": 0}, "mean_difference": 0.385, "mean_absolute_difference_as_percent_of_the_mean_size": 14.6, "mean_absolute_difference_in_changes_between_members_as_percent_of_their_mean_size": 12.2}}}]}